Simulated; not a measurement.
{"material": "RhSi", "space_group": "Pnma (62)", "method": "Plane-wave PAW DFT in our DFT code, on a perfect, fully ordered crystal, which may really be disordered, or stable only at another pressure or temperature. The main method, r²SCAN, relaxed it at 0 K within its space group, and searched its primitive cell for a lower electronic or magnetic state. Its Fermi surface is in r²SCAN, PBEsol, LAK (the meta-GGA of Lebeda, Aschebrock and Kümmel), HSE06 and r²SCAN with spin–orbit coupling, all from that structure and any moments, with no further search. Spin–orbit coupling is left out unless it's named. The interpolated bands were cut into sheets at a row of energies, for a thermal mean at 295 K, and Chambers's formula was summed over the electrons' semiclassical orbits on them, without magnetic breakdown. Except in any section on phonons, the scattering isn't calculated. Every state is assumed to have either the same mean free path λ or the same relaxation time, whose size then cancels from the weak-field Hall coefficient. In r²SCAN, PBEsol, LAK, HSE06 and r²SCAN with spin–orbit coupling the sheets are the program's coarser ones, since the run with the usual ones failed. The Hall tensors for assumed scattering in r²SCAN, PBEsol, LAK, HSE06 and r²SCAN with spin–orbit coupling, at 295 K, and any bands' parts of them, come instead from further runs, in which our own code summed the weak-field limit of Chambers's formula over the sheets' triangles, with no orbits. Those sheets were cut at the usual accuracy.", "definitions": "The Hall tensor R is that of E = (R B) × J, and is negative for electrons. Its mean is a third of its trace. The Hall density is 1/|eR|, from that mean, and counts the carriers only for a single round pocket. ρλ is the resistivity times an equal path, and its mean is that of the mean conductivity. The Hall mobility is the size of the mean R over the mean resistivity, so in an anisotropic metal it mixes directions. It's left out where the anisotropy is extreme, or puts it above the mobility for every choice of axes. The ballistic conductance is per area of the named plane. x lies along a, y in the plane of a and b, and z at right angles to both.", "tests": "Our tests, as shares of a Hall tensor's largest component (or of 0.5e-10 m³/C, if that is more), for assumed scattering: in the main method, finer meshes and sheets moved about 4,000 metals' tensors at 0 K by a median 0.3%, about one in 100 by over 10%, and the worst by 56%. Our own sum over the triangles stands in for the orbits where the usual sheets failed, where ρλ differs over tenfold between directions, or where the tensors at 0 and 295 K lie very far apart. In PBEsol, VASP with BoltzTraP2 repeated 131 cells of up to 8 atoms within a median 2.5% for equal paths and 5% for equal times, though a tenth were over about 20% off, and the worst 73%. The finer settings moved the mean transverse magnetoresistance at 100 T nm by a median 0.3% of itself and up to 20%, where it's over 0.001%. HSE06's k-mesh is twice as coarse as the others', and neither it nor the phonons' meshes were tested.", "lab_check": "Our Hall coefficients missed their lab check, which was fixed beforehand for equal paths. In 15 nonmagnetic compounds at room temperature, two of them silicides and none an aluminide, the main method's differed from the measured ones by a median 59%, with one sign wrong, and 5 of 14 elements' signs were wrong too. For equal times the compounds' differed by 57%, with no sign wrong. With the phonons' own scattering they differed by 39%, with no sign wrong, in the 14 that gave a value. Most of the measurements are of films or were read off figures, and three doubtful ones were left out. Other studies of three of our worst misses, which we looked for only afterwards, differ from those used by up to tenfold and lie nearer to ours, so these figures may overstate our errors up to twofold.", "series": ["The Rh–Si system: Hall coefficients", "Crystals in Pnma with 4 Rh and 4 X in the primitive cell: Hall coefficients", "Crystals in Pnma with 4 Si and 4 X in the primitive cell: Hall coefficients"], "doubts": ["Some of these results are doubtful; see the notes after them."], "with_the_phonons'_scattering": {"method": "The linearised Boltzmann equation was solved at 295 K, at each functional's own 0 K lattice and without spin–orbit coupling, with harmonic phonons and their couplings from density-functional perturbation theory. It leaves out thermal expansion, anharmonicity, defects and all other scattering. The mean free path is ρλ over the resistivity, averaged over three axes.", "by_method": {"r²SCAN": {"Hall_coefficient_1e-10_m3_C": {"field along a": -0.748, "field along b": 6.62, "field along c": 5.31, "mean": 3.73}, "resistivity_uohm_cm": {"along a": 245.0, "along b": 24.2, "along c": 65.6, "mean": 49.4}, "mean_free_path_nm": 5.21, "Hall_mobility_cm2_V_s": 7.5, "cell_lengths_A": [5.544, 3.09, 6.379]}}, "the_resistivity's_lab_check": "This method missed its lab check. At room temperature the main method differed from the measured phonon-limited resistivities of 10 compounds by a factor of 1.6 on average (7 too low). Studies of one compound can differ by 70%. It differed from 16 less certain values, most of which include defects' resistance, by a factor of 1.9 on average (15 too low)."}, "Hall_coefficient_at_295_K_for_assumed_scattering_1e-10_m3_C": {"r²SCAN": {"equal_mean_free_paths": {"field along a": 1.69, "field along b": 0.604, "field along c": -4.56, "mean": -0.758}, "equal_relaxation_times": {"field along a": 3.09, "field along b": 0.006, "field along c": 3.96, "mean": 2.35}}, "PBEsol": {"equal_mean_free_paths": {"field along a": 1.98, "field along b": -1.53, "field along c": -3.67, "mean": -1.07}, "equal_relaxation_times": {"field along a": 3.37, "field along b": -1.7, "field along c": 3.59, "mean": 1.75}}, "LAK": {"equal_mean_free_paths": {"field along a": 1.39, "field along b": 1.73, "field along c": -5.27, "mean": -0.716}, "equal_relaxation_times": {"field along a": 2.43, "field along b": 0.735, "field along c": 3.98, "mean": 2.38}}, "HSE06": {"equal_mean_free_paths": {"field along a": -0.324, "field along b": 7.94, "field along c": -10.7, "mean": -1.02}, "equal_relaxation_times": {"field along a": -0.754, "field along b": 3.73, "field along c": 1.91, "mean": 1.63}}, "r²SCAN with spin–orbit coupling": {"equal_mean_free_paths": {"field along a": 1.26, "field along b": 2.64, "field along c": -3.58, "mean": 0.107}, "equal_relaxation_times": {"field along a": 3.1, "field along b": 2.19, "field along c": 4.92, "mean": 3.4}}}, "its_mean_for_equal_paths": {"sign": "The methods disagree on its sign.", "range_across_methods_1e-10_m3_C": 1.18, "as_percent_of_their_mean_size": 160.0, "equal_times_give_the_opposite_sign_in": ["r²SCAN", "PBEsol", "LAK", "HSE06"]}, "by_band_in_r²SCAN_for_equal_paths": {"about": "The bands near the Fermi level, upwards in energy, but for those with next to no part. Two that a screw axis sticks together on a face of the zone count as one.", "bands": [{"percent_of_the_conductivity": 44.2, "part_of_the_mean_Hall_coefficient_1e-10_m3_C": 9.57}, {"percent_of_the_conductivity": 55.8, "part_of_the_mean_Hall_coefficient_1e-10_m3_C": -10.3}]}, "magnetoresistance": {"about": "The rise of the resistivity in a field, in % and to no finer than 0.001, for equal paths. It depends only on the field times the path. A mean is over fields and currents along x, y and z. These values have no lab check.", "transverse_mean": {"r²SCAN": {"100 T nm": 2.6, "1000 T nm": 70.0}, "PBEsol": {"100 T nm": 2.6, "1000 T nm": 70.0}, "LAK": {"100 T nm": 2.7, "1000 T nm": 72.0}, "HSE06": {"100 T nm": 2.9, "1000 T nm": 76.0}, "r²SCAN with spin–orbit coupling": {"100 T nm": 3.1, "1000 T nm": 75.0}}, "longitudinal_mean": {"r²SCAN": {"100 T nm": 1.2, "1000 T nm": 28.0}, "PBEsol": {"100 T nm": 1.2, "1000 T nm": 28.0}, "LAK": {"100 T nm": 1.3, "1000 T nm": 30.0}, "HSE06": {"100 T nm": 1.7, "1000 T nm": 32.0}, "r²SCAN with spin–orbit coupling": {"100 T nm": 1.3, "1000 T nm": 29.0}}, "in_r²SCAN_at_100_T_nm": {"field along x": {"current along x": 2.7, "current along y": 1.8, "current along z": 7.0}, "field along y": {"current along x": 0.83, "current along y": 0.23, "current along z": 2.1}, "field along z": {"current along x": 2.2, "current along y": 1.6, "current along z": 0.83}}}, "Fermi_surface": {"r²SCAN": {"rho_lambda_1e-16_ohm_m2": {"along a": 109.0, "along b": 15.8, "along c": 30.6, "mean": 28.6}, "mean_speed_1e5_m_s": 3.72, "ballistic_conductance_1e15_S_m2": {"(001)": 0.241, "(100)": 0.118, "(010)": 0.378, "(110)": 0.334, "(101)": 0.179, "(011)": 0.36, "(111)": 0.325}}, "PBEsol": {"rho_lambda_1e-16_ohm_m2": {"along a": 105.0, "along b": 15.8, "along c": 31.0, "mean": 28.6}, "mean_speed_1e5_m_s": 3.45, "ballistic_conductance_1e15_S_m2": {"(001)": 0.236, "(100)": 0.119, "(010)": 0.379, "(110)": 0.334, "(101)": 0.178, "(011)": 0.36, "(111)": 0.325}}, "LAK": {"rho_lambda_1e-16_ohm_m2": {"along a": 111.0, "along b": 16.7, "along c": 30.4, "mean": 29.5}, "mean_speed_1e5_m_s": 3.73, "ballistic_conductance_1e15_S_m2": {"(001)": 0.241, "(100)": 0.116, "(010)": 0.361, "(110)": 0.319, "(101)": 0.179, "(011)": 0.344, "(111)": 0.311}}, "HSE06": {"rho_lambda_1e-16_ohm_m2": {"along a": 130.0, "along b": 19.8, "along c": 31.2, "mean": 33.2}, "mean_speed_1e5_m_s": 4.65, "ballistic_conductance_1e15_S_m2": {"(001)": 0.231, "(100)": 0.103, "(010)": 0.312, "(110)": 0.276, "(101)": 0.169, "(011)": 0.3, "(111)": 0.271}}, "r²SCAN with spin–orbit coupling": {"rho_lambda_1e-16_ohm_m2": {"along a": 109.0, "along b": 16.4, "along c": 31.6, "mean": 29.4}, "mean_speed_1e5_m_s": 3.62, "ballistic_conductance_1e15_S_m2": {"(001)": 0.235, "(100)": 0.116, "(010)": 0.367, "(110)": 0.324, "(101)": 0.175, "(011)": 0.349, "(111)": 0.315}}}, "at_0_K": {"Hall_coefficient_1e-10_m3_C": {"r²SCAN": {"equal_mean_free_paths": {"field along a": 1.39, "field along b": 0.582, "field along c": -7.52, "mean": -1.85}, "equal_relaxation_times": {"field along a": 2.69, "field along b": -0.232, "field along c": 3.12, "mean": 1.86}}}, "largest_change_of_a_component_with_finer_meshes_and_sheets_in_r²SCAN": {"equal_mean_free_paths": {"1e-10_m3_C": 0.057, "percent_of_the_largest_component": 0.8}, "equal_relaxation_times": {"1e-10_m3_C": 0.01, "percent_of_the_largest_component": 0.3}}}, "copper_calculated_likewise": {"Hall_coefficient_at_295_K_1e-10_m3_C": {"with_the_phonons'_scattering": {"r²SCAN": -0.399, "PBEsol": -0.389, "RPBE": -0.477}, "equal_mean_free_paths": {"r²SCAN": -0.357, "PBEsol": -0.358, "LAK": -0.35, "HSE06": -0.375}, "equal_relaxation_times": {"r²SCAN": -0.452, "PBEsol": -0.453, "LAK": -0.444, "HSE06": -0.472}}, "transverse_magnetoresistance_at_100_T_nm_percent": {"r²SCAN": 0.027, "PBEsol": 0.027, "LAK": 0.027, "HSE06": 0.028}}, "structure_in_r²SCAN": {"conventional_cell": {"lengths_A": [5.5445, 3.0898, 6.3786], "angles_deg": [90.0, 90.0, 90.0]}, "primitive_vectors_A": [[5.5445, 0.0, 0.0], [0.0, 3.0898, 0.0], [0.0, 0.0, 6.3786]], "fractional_sites": [["Si", 0.6838, 0.25, 0.9431], ["Si", 0.3162, 0.75, 0.0569], ["Si", 0.1838, 0.25, 0.5569], ["Si", 0.8162, 0.75, 0.4431], ["Rh", 0.5021, 0.25, 0.2975], ["Rh", 0.4979, 0.75, 0.7025], ["Rh", 0.0021, 0.25, 0.2025], ["Rh", 0.9979, 0.75, 0.7975]]}, "notes_on_the_results": {"doubts": ["The mean Hall coefficient's sign depends on the scattering: r²SCAN's for equal paths is the opposite of that for equal times and the phonons' own scattering in r²SCAN, and so may be wrong.", "In r²SCAN its bands' parts of the mean Hall coefficient for equal paths nearly cancel, so unequal scattering could change even its sign.", "In r²SCAN its ρλ differs 6.9-fold between directions, so a polycrystal's Hall coefficient can lie far from this mean.", "In r²SCAN and PBEsol the Hall tensor's terms change sharply with energy, which our row of energies may not resolve, so at 295 K it may be 10% off or more."]}, "run_times": ["r²SCAN relaxation of the crystal, with a search for lower electronic states, in our DFT code (8 atoms): 232 s on 32 vCPUs (AMD EPYC).", "r²SCAN Fermi sheets at 295 K, with their orbits in a magnetic field, in our DFT code, in which at least one calculation stopped for want of memory: 56 s on 16 vCPUs (AMD EPYC).", "r²SCAN Fermi sheets at 295 K, with their orbits in a magnetic field, in our DFT code (8 atoms): 105 s on 16 vCPUs (Intel Xeon).", "r²SCAN Fermi sheets at 0 K, with their orbits in a magnetic field, in our DFT code, 2 runs (8 atoms): 21 to 48 s each on 16 vCPUs (AMD EPYC).", "PBEsol Fermi sheets at 295 K, with their orbits in a magnetic field, in our DFT code, in which at least one calculation stopped for want of memory: 71 s on 16 vCPUs (AMD EPYC).", "PBEsol Fermi sheets at 295 K, with their orbits in a magnetic field, in our DFT code (8 atoms): 39 s on 16 vCPUs (AMD EPYC).", "LAK Fermi sheets at 295 K, with their orbits in a magnetic field, in our DFT code, in which at least one calculation stopped for want of memory: 93 s on 16 vCPUs (AMD EPYC).", "LAK Fermi sheets at 295 K, with their orbits in a magnetic field, in our DFT code (8 atoms): 39 s on 16 vCPUs (AMD EPYC).", "HSE06 Fermi sheets at 295 K, with their orbits in a magnetic field, in our DFT code, in which at least one calculation stopped for want of memory: 100 s on 16 vCPUs (Intel Xeon).", "HSE06 Fermi sheets at 295 K, with their orbits in a magnetic field, in our DFT code (8 atoms): 46 s on 16 vCPUs (AMD EPYC).", "r²SCAN with spin–orbit coupling Fermi sheets at 295 K, with their orbits in a magnetic field, in our DFT code, in which at least one calculation stopped for want of memory: 225 s on 16 vCPUs (AMD EPYC).", "r²SCAN with spin–orbit coupling Fermi sheets at 295 K, with their orbits in a magnetic field, in our DFT code (8 atoms): 169 s on 16 vCPUs (Intel Xeon).", "r²SCAN phonons and their Hall coefficient, in our DFT code (8 atoms): 3,301 s on 32 vCPUs (Intel Xeon).", "r²SCAN Fermi sheets at 295 K, for the sum over their triangles, in our DFT code (8 atoms): 221 s on 16 vCPUs (Intel Xeon).", "PBEsol Fermi sheets at 295 K, for the sum over their triangles, in our DFT code (8 atoms): 294 s on 16 vCPUs (Intel Xeon).", "LAK Fermi sheets at 295 K, for the sum over their triangles, in our DFT code (8 atoms): 155 s on 16 vCPUs (AMD EPYC).", "HSE06 Fermi sheets at 295 K, for the sum over their triangles, in our DFT code (8 atoms): 383 s on 16 vCPUs (Intel Xeon).", "r²SCAN with spin–orbit coupling Fermi sheets at 295 K, for the sum over their triangles, in our DFT code (8 atoms): 664 s on 16 vCPUs (AMD EPYC)."]}